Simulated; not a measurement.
{"formula": "SrGaSn", "space_group": "P6_3/mmc", "property": "electron–phonon coupling and superconductivity", "method": {"name": "Harmonic phonons and their coupling to the electrons by linear response in r²SCAN, without spin–orbit coupling, and then the isotropic Eliashberg equations, with an assumed μ* of 0.13, the conventional value (arXiv:cond-mat/9604124), which we take at the phonons' root mean square energy", "program": "dft", "known_error": "In our tests on 39 superconductors it gave 0.3 to 5.5 times the measured transition temperature, and typically 1.3 times, on 20 its λ was typically 1.5 times the value inferred from experiment, and a few metals that hardly superconduct, or don't, got transitions of up to 12 K."}, "notes": ["The mesh of phonons stands for a supercell 14 Å wide. The electrons' smearing of 0.4 eV, with which the phonons were calculated, can hide a weak charge-density wave. For the sums over the Fermi surface, the phonons and their coupling were interpolated onto a much denser mesh.", "A transition temperature of zero means that none was found down to 0.1 K."], "caution": "Some of these results are doubtful; see the notes after them.", "values": {"electron_phonon_coupling_lambda": 0.25, "lambda_by_the_element_that_moves": {"Sr": 0.08, "Ga": 0.09, "Sn": 0.08}, "three_lowest_branches_share_of_lambda_percent": 50, "most_strongly_coupled_share_of_the_zone_that_gives_half_of_lambda_percent": 34, "superconducting_temperature_K": 0.0, "superconducting_temperature_at_other_mu_star_K": {"0.10": 0, "0.16": 0}, "superconducting_temperature_anisotropic_K": 0.0, "sommerfeld_coefficient_with_phonon_enhancement_mJ_per_K2_per_mol_of_formula_units": 1.4, "states_of_both_spins_at_fermi_level_per_eV_per_atom": 0.16, "plasma_energy_eV": 1.9, "root_mean_square_fermi_speed_1e6_m_per_s": 0.5, "coupling_weighted_logarithmic_mean_phonon_energy_meV": 7.7, "coupling_weighted_root_mean_square_phonon_energy_meV": 11, "lambda_times_mean_square_phonon_energy_meV2": 29, "phonon_energy_below_which_half_of_lambda_lies_meV": 5.8, "highest_phonon_energy_meV": 25}, "structure": {"cell": {"a": 4.56, "c": 18.935}, "sites": [["Sr", "2a", 0, 0, 0], ["Sr", "2b", 0, 0, 0.25], ["Ga", "4f", "1/3", "2/3", 0.1607], ["Sn", "4f", "1/3", "2/3", 0.6164]], "relaxed_in": "r²SCAN", "starting_structure": "a measured one from the Crystallography Open Database"}, "ground_state": {"method": "r²SCAN", "program": "dft", "energy_above_hull_meV_per_atom": 0, "magnetic_order": "none"}, "notes_on_the_results": {"notes": ["The density of states is averaged over much less than 0.1 eV, and a mean over that range differs from it.", "With an eighth of the points on the mesh for the Fermi surface, λ comes out 12% higher. That is usually mostly the coarser mesh's own error, and no error bar. The full mesh's density of states is within 3% of the converged one. The phonons' own mesh wasn't refined. The phonons were calculated directly at none of the wavevectors that would double the primitive cell, so an instability there could be missed."]}, "run_times": {"this_property": ["r²SCAN single point, 2 runs (12 atoms): 7 s (50 k-points) and 15 s (363 k-points) on 4 vCPUs (AMD EPYC).", "r²SCAN relaxation (12 atoms, 128 k-points, 2 steps): 7 s on 16 vCPUs (AMD EPYC).", "r²SCAN DFPT electron–phonon coupling with its ground state, Boltzmann resistivity and Eliashberg equations (12 atoms, 72 k-points, 9-point q-mesh, 1,944-point fine k- and q-mesh): 28 min on 60 vCPUs (AMD EPYC).", "Together these used 28 vCPU-hours."]}}